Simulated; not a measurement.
{"formula": "Ba2Sn2Sb2P", "space_group": "C2/m", "property": "electric field gradients and quadrupole couplings", "method": {"name": "r²SCAN+rVV10", "program": "dft", "known_error": "In our tests on 74 crystals, 83 quadrupole couplings of various elements lay typically 10% from the measured ones, and within 25% four times in five, though small ones can be far off."}, "notes": ["The gradients are for atoms at rest. Vzz is the tensor's principal value of largest size. A coupling is the size of eQVzz/h, for the isotope's tabulated quadrupole moment Q (Stone, IAEA, INDC(NDS)-0833, 2021).", "Spin–orbit coupling is left out, which can move the gradients at and beside Sn and Sb. In our tests it moved some heavy elements' by next to nothing, and Bi's in Bi₂Se₃ by over half."], "caution": "Some of these results are doubtful; see the notes after them.", "values": {"sites": {"Ba": {"Vzz_1e21_V_per_m2": -3.79, "asymmetry": 0.17, "isotope": "137Ba", "quadrupole_coupling_size_MHz": 21.6, "highest_NQR_line_MHz": 10.9}, "Sn": {"Vzz_1e21_V_per_m2": 4.66, "asymmetry": 0.39}, "Sb": {"Vzz_1e21_V_per_m2": -22.5, "asymmetry": 0.27, "Vzz_axis": "at 85° to its shortest bond (to Sn)", "isotope": "121Sb", "quadrupole_coupling_size_MHz": 296, "highest_NQR_line_MHz": 87.5}, "P": {"Vzz_1e21_V_per_m2": 11.1, "asymmetry": 0.24}}}, "structure": {"cell": {"a": 13.092, "b": 4.237, "c": 9.517, "beta": 119.26}, "sites": [["Ba", "4i", 0.4569, 0, 0.7184], ["Sn", "4i", 0.2255, 0, 0.1176], ["Sb", "4i", 0.1662, 0, 0.6465], ["P", "2a", 0, 0, 0]], "relaxed_in": "r²SCAN+rVV10", "starting_structure": "a calculated one from the Alexandria database"}, "ground_state": {"method": "r²SCAN+rVV10", "program": "dft", "energy_above_hull_meV_per_atom": 60, "magnetic_order": "none"}, "notes_on_the_results": {"notes": ["By Löwdin's projections, Sb's p orbital along the axis of Vzz holds 1.39 electrons, and the two across it 1.11 each on average. These counts move charge from anions to cations, so they compare only between sites with like neighbours, and to about 0.03 electron. In our tests such counts followed large changes of a gradient, but not always those of about 10%.", "At Ba, Sn and P, a coarser mesh of k-points may change the gradient by up to a quarter, or by 0.04 × 10²¹ V/m² where it is small."]}, "run_times": {"this_property": ["r²SCAN+rVV10 single point with electric field gradients, 2 runs (7 atoms): 16 s (800 k-points) and 34 s (1,701 k-points) on 16 vCPUs (AMD EPYC).", "r²SCAN+rVV10 single point (7 atoms, 432 k-points): 17 s on 16 vCPUs (AMD EPYC).", "Together these used 18 vCPU-minutes."]}}